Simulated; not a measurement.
{"formula": "Pd3Pt2Bi2", "space_group": "C2/m", "property": "relaxed structure and formation energy", "method": {"name": "r²SCAN", "program": "dft", "known_error": "On compounds other than oxides and halides in our tests, it missed measured formation enthalpies by 0.06 eV per atom and volumes by 1.6% on average. Its competing phases and elements may have used any of our builds. Put on one zero, their energies agreed within 0.13 meV per atom in nine of ten, but about one magnetic run in fifty ended in another state."}, "notes": ["A learned potential took the relaxation's first steps, and DFT finished it. No distortion of lower symmetry was looked for, except any that an order of spins or orbitals brings, so the crystal may be unstable against one.", "The values with spin–orbit coupling rest on a further run, with no atom moved. All the others leave it out. In our tests on four compounds of Pb, formation energies lay 0.12 eV per atom below measured enthalpies on average without the coupling, and 0.03 below with it.", "The hull is built from a list of measured and predicted phases of these elements, in the same method. Most of those were relaxed by a learned potential and then loosely by DFT, which in a few left the potential's cell as it was.", "In our tests the cohesive energies of 22 transition metals missed by 0.4 eV per atom on average, and a compound carries its elements' errors in proportion.", "Without spin–orbit coupling, which lowers free atoms of Tl, Pb, Bi and Po, the cohesive energy is too high.", "The states at the Fermi level are averaged over about 0.1 eV.", "A label such as Pd1 counts that element's sites, in the structure's order.", "The formation energy is relative to fcc Pd (ferromagnetic in r²SCAN, unlike the real metal; the moments lower that metal by about 10 meV per Pd atom), fcc Pt and rhombohedral Bi.", "Our list of phases has no other structure of this formula, so none was compared."], "values": {"formation_energy_eV_per_atom": -0.145, "energy_above_hull_meV_per_atom": 72, "cohesive_energy_eV_per_atom": 4.18, "band_gap_eV": 0.0, "states_at_fermi_level_per_eV_per_atom": 0.59, "unenhanced_sommerfeld_coefficient_mJ_per_K2_per_mol_of_atoms": 1.38, "density_g_per_cm3": 14.09, "volume_Å3_per_atom": 18.98, "magnetic_order": "none", "formation_energy_with_spin_orbit_eV_per_atom": -0.068, "band_gap_with_spin_orbit_eV": 0.0, "states_at_fermi_level_with_spin_orbit_per_eV_per_atom": 0.63, "dimensions_of_bonding": 3, "is_polar": false, "nearest_neighbours_Å": {"Pt–Pt": 2.67, "Pd–Pt": 2.7, "Pd–Bi": 2.75, "Pd–Pd": 2.8}, "neighbours": {"Pd1": "6 Pd (4 at 2.91 and 2 at 3.55 Å), 4 Bi at 2.92 Å and 2 Pt at 2.98 Å", "Pd2": "3 Pt (2 at 2.70 and 1 at 2.81 Å), 3 Bi (1 at 2.75, 1 at 2.83 and 1 at 3.43 Å) and 5 Pd (2 at 2.80, 2 at 2.91 and 1 at 3.55 Å)", "Pt": "1 Pt at 2.67 Å, 4 Pd (2 at 2.70, 1 at 2.81 and 1 at 2.98 Å) and 3 Bi at 2.80 Å", "Bi": "5 Pd (4 at 2.75 to 2.92 and 1 at 3.43 Å) and 3 Pt at 2.80 Å [2 more Pt at 3.41 Å]"}, "shortest_distances_of_other_pairs_Å": {"Bi–Bi": 3.64}, "lowest_mixture_of_other_formulas": [{"formula": "Pd5Bi2", "space_group": "C2/m", "share_of_atoms": 0.6, "formation_energy_eV_per_atom": -0.256, "structure_is_from": "the Materials Project"}, {"formula": "PtBi", "space_group": "P6_3/mmc", "share_of_atoms": 0.229, "formation_energy_eV_per_atom": -0.277, "structure_is_from": "the Materials Project"}, {"formula": "Pt", "share_of_atoms": 0.171}], "energy_above_that_mixture_meV_per_atom": 72}, "structure": {"cell": {"a": 10.891, "b": 4.29, "c": 6.1, "beta": 111.2}, "sites": [["Pd", "2a", 0, 0, 0], ["Pd", "4i", 0.3383, 0, 0.0735], ["Pt", "4i", 0.1264, 0, 0.6406], ["Bi", "4i", 0.3878, 0, 0.6623]], "relaxed_in": "r²SCAN", "before_relaxation": {"source": "a calculated one from the Alexandria database", "space_group": "C2/m", "cell": {"a": 10.902, "b": 4.336, "c": 6.165, "beta": 110.75}, "sites": [["Pd", "2a", 0, 0, 0], ["Pd", "4i", 0.3368, 0, 0.072], ["Pt", "4i", 0.1252, 0, 0.6446], ["Bi", "4i", 0.388, 0, 0.6602]]}}, "notes_on_the_results": {"notes": ["No lower state came from starting with parallel spins."]}, "run_times": {"relaxation_and_ground_state": ["The learned potential PET-MAD, first guess at the structure, which DFT may not use (7 atoms): 12 s on 4 vCPUs (AMD EPYC).", "r²SCAN single point, 4 runs (7 atoms): from 10 s (288 k-points, light settings) to 21 s (288 k-points, spin-polarised, light settings) on 4 vCPUs (AMD EPYC), summing to 61 s.", "r²SCAN single point (7 atoms, 672 k-points): 9 s on 16 vCPUs (AMD EPYC).", "r²SCAN relaxation (7 atoms, 288 k-points, 7 steps): 15 s on 16 vCPUs (AMD EPYC).", "r²SCAN single point with band energies (7 atoms, 360 k-points, bands at 463 k-points): 16 s on 16 vCPUs (AMD EPYC).", "r²SCAN single point with density of states (7 atoms, 144 k-points, 1,152-point k-mesh for the density of states): 12 s on 16 vCPUs (AMD EPYC).", "r²SCAN+SOC single point with density of states (7 atoms, 144 k-points, 1,152-point k-mesh for the density of states): 33 s on 16 vCPUs (AMD EPYC).", "Together these used 28 vCPU-minutes."]}}